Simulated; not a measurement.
{"formula": "KYTeSe", "space_group": "R3m", "property": "band gap", "method": {"name": "HSE06, without phonons or spin–orbit coupling, but for the values that name the coupling", "program": "dft", "known_error": "In our tests on 150 semiconductors to which it gave 1 to 4 eV, HSE06 missed the measured gap by 0.3 eV on average, and was up to about 1 eV too narrow in ionic ones."}, "notes": ["The change that spin–orbit coupling makes to the gap is from HSE06 made self-consistent with it.", "In our tests on 16 gaps under 4 eV, HSE06 with the coupling was 0.2 eV narrower than measured on average, and it can be 1 eV narrower in an ionic crystal.", "Coordinates of k are in the reciprocal axes of the conventional cell."], "values": {"band_gap_eV": 2.09, "gap_type": "indirect", "valence_top_at": "Γ", "conduction_bottom_at": "zone-boundary point k = (0, 0.5, 1)", "least_direct_gap_eV": 3.05, "least_direct_gap_at": "zone-boundary point k = (0, 0.5, 1)", "band_gap_with_spin_orbit_eV": 1.82, "least_direct_gap_with_spin_orbit_eV": 2.94}, "structure": {"cell": {"a": 4.314, "c": 23.535}, "sites": [["K", "3a", 0, 0, 0], ["Y", "3a", 0, 0, 0.4894], ["Te", "3a", 0, 0, 0.2324], ["Se", "3a", 0, 0, 0.7592]], "relaxed_in": "r²SCAN+rVV10", "starting_structure": "a calculated one from the Open Quantum Materials Database"}, "ground_state": {"method": "r²SCAN+rVV10", "program": "dft", "energy_above_hull_meV_per_atom": 15, "band_gap_eV": 1.69, "band_gap_with_spin_orbit_eV": 1.45, "magnetic_order": "none"}, "run_times": {"this_property": ["HSE06 single point with band energies (4 atoms, 81 k-points, bands at 3 k-points): 17 s on 16 vCPUs (Intel Xeon).", "HSE06 single point (4 atoms, 32 k-points): 4 s on 16 vCPUs (Intel Xeon).", "HSE06+SOC single point (4 atoms, 32 k-points): 34 s on 16 vCPUs (Intel Xeon).", "Together these used 15 vCPU-minutes."]}}